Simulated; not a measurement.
{"formula": "MgAg6Al6", "space_group": "P6/mmm", "property": "Bader charges", "method": {"name": "r²SCAN, with Bader's analysis of the density", "program": "our DFT code", "known_error": "In our tests on over 100 crystals, our DFT code's and VASP's mean charges of an element differed by 0.01 e in the median, and by about 0.3 e at most, in perchlorates, where our DFT code's match a calculation with all the electrons."}, "notes": ["Sites are numbered by element in the order of the structure's list, and are given only where an element's atoms differ by 0.05 e or more.", "A Bader charge is not an oxidation state: in a salt it's usually smaller, and in an alloy it also counts how the atoms share the space.", "Our own script averages the atoms' charges, and gives any maximum of the density on a bond between two like atoms of a non-metal or metalloid to those atoms.", "Electrons between the atoms, as in an electride, count as an atom's unless the density has a maximum there."], "values": {"mean_charges_e": {"Mg": 1.63, "Ag": -1.05, "Al": 0.78}, "charges_of_unlike_sites_e": {"Ag1": -1.57, "Ag2": -0.6, "Ag3": -0.97}, "mean_basin_volumes_Å3": {"Mg": 6.8, "Ag": 24.0, "Al": 12.1}}, "structure": {"cell": {"a": 5.342, "c": 9.04}, "sites": [["Mg", "1a", 0, 0, 0], ["Ag", "2c", "1/3", "2/3", 0], ["Ag", "2d", "1/3", "2/3", 0.5], ["Ag", "2e", 0, 0, 0.3285], ["Al", "6i", 0.5, 0, 0.2453]], "relaxed_in": "r²SCAN", "starting_structure": "a calculated one from the Alexandria database"}, "ground_state": {"method": "r²SCAN", "program": "our DFT code", "energy_above_hull_meV_per_atom": 59, "magnetic_order": "none"}, "run_times": {"this_property": ["Our DFT code, r²SCAN single point with Bader charges (13 atoms, 486 k-points): 32 s on 4 vCPUs (AMD EPYC)."]}}